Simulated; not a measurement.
{"formula": "NiIrF6", "space_group": "P-31c", "property": "magnetic ground state among collinear orders", "method": {"name": "r²SCAN", "program": "dft", "known_error": "On insulators without a U in our tests, it told rightly whether a magnet has a net moment or is an antiferromagnet in 124 of 135, missed measured ordered moments by 0.4 μB on average, and gave an order to 9 of 22 that really have none. Its competing phases and elements may have used any of our builds. Put on one zero, their energies agreed within 0.13 meV per atom in nine of ten, but about one magnetic run in fifty ended in another state."}, "notes": ["The moments are spins alone, and a site's is that within a sphere whose radius is about 0.4 of its atom's shortest bond. That holds only a third to three quarters of a 4d or 5d ion's spin."], "caution": "Some of these results are doubtful; see the notes after them.", "values": {"magnetic_order": "ferromagnetic", "kind_of_order_is_decided_in_this_method": true, "net_moment_μB_per_formula_unit": 3.0, "magnetisation_T": 0.37, "site_moments_μB": {"Ni": 1.73, "Ir": 0.53, "F": 0.07}, "list_of_orders": [{"order": "parallel spins", "energy_meV_per_magnetic_atom": 0}, {"order": "spins opposed in 1/4 of the Ir–Ni pairs at 3.63 Å and half of the Ir–Ir pairs at 4.59 Å", "energy_meV_per_magnetic_atom": 7.4}, {"order": "spins opposed in 1/3 of the Ir–Ni pairs at 3.63 Å and none of the Ir–Ir pairs at 4.59 Å", "energy_meV_per_magnetic_atom": 8.4}, {"order": "Ir opposed to Ni (spins opposed in all of the Ir–Ni pairs at 3.63 Å and none of the Ir–Ir pairs at 4.59 Å)", "energy_meV_per_magnetic_atom": 69}]}, "structure": {"cell": {"a": 4.863, "c": 9.175}, "sites": [["Ni", "2c", "1/3", "2/3", 0.25], ["Ir", "2b", 0, 0, 0], ["F", "12i", 0.0058, 0.3274, 0.1247]], "relaxed_in": "r²SCAN", "starting_structure": "a calculated one from the Alexandria database"}, "ground_state": {"method": "r²SCAN", "program": "dft", "energy_above_hull_meV_per_atom": 10}, "notes_on_the_results": {"notes": ["By their coarse meshes of k-points, the list's energies can be several meV off.", "The crystal lies 10 meV per atom above another structure of this formula, one built by analogy with a form of NiRhF₆, in space group R-3.", "This is the lowest state found from 11 collinear starts. The list's distances and energies, per Ni or Ir atom, are from rougher runs with fewer k-points, on the structure relaxed from parallel spins. With the two compared states relaxed and with the full k-points, the best other state (spins opposed in 1/3 of the Ir–Ni pairs at 3.63 Å and none of Ir–Ir at 4.59 Å) lies 7.0 meV per Ni or Ir atom higher. The list leaves out further states, from +11.5 up. In the list, the state at +69 is a metal.", "Its bands and formation energy have no values with spin–orbit coupling, since the run with it ended with other moments than the run without, which may or may not be the coupling's doing.", "The sizes of their spin moments in μB with the coupling, and in brackets without it, are: Ni 1.68 (1.73), Ir 0.21 (0.53), net 1.50 (3.00) per formula unit.", "Without a U, the gap in r²SCAN of a compound with moments on an open d shell can be several times too narrow.", "The ground state leaves out spin–orbit coupling, which is strong on Ir, and can change or remove the moments, and with them the order and any gap."]}}